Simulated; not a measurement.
{"formula": "CeNi5", "space_group": "P6/mmm", "property": "relaxed structure and formation energy", "method": {"name": "r²SCAN", "program": "dft", "known_error": "On magnetic metals in our tests, it missed measured formation enthalpies by 0.08 eV per atom and volumes by 2% on average."}, "notes": ["A learned potential took the relaxation's first steps, and DFT finished it. No distortion of lower symmetry was looked for, except any that an order of spins or orbitals brings, so the crystal may be unstable against one.", "The hull is built from a list of measured and predicted phases of these elements, in the same method. Most of those were relaxed by a learned potential and then loosely by DFT, which in a few left the potential's cell as it was.", "In our tests the cohesive energies of 22 transition metals missed by 0.4 eV per atom on average, and a compound carries its elements' errors in proportion.", "The states at the Fermi level are averaged over about 0.1 eV.", "A label such as Ni1 counts that element's sites, in the structure's order.", "The formation energy is relative to fcc Ce and ferromagnetic fcc Ni.", "r²SCAN leaves the 4f electron of trivalent Ce at the Fermi level, which can make an insulator a metal. A partly filled 4f shell has several states in r²SCAN, and a calculation can end in one that is up to 0.1 eV per atom above the lowest.", "The moment on Ce is the spin alone, without the orbital moment, which opposes the spin and is usually larger."], "caution": "Some of these results are doubtful; see the notes after them.", "values": {"formation_energy_eV_per_atom": -0.299, "energy_above_hull_meV_per_atom": 0, "cohesive_energy_eV_per_atom": 4.84, "band_gap_eV": 0.0, "states_at_fermi_level_per_eV_per_atom": 0.83, "unenhanced_sommerfeld_coefficient_mJ_per_K2_per_mol_of_atoms": 1.95, "density_g_per_cm3": 8.96, "volume_Å3_per_atom": 13.39, "magnetic_order": "ferrimagnetic", "kind_of_order_is_decided_in_this_method": true, "net_moment_μB_per_formula_unit": 1.13, "dimensions_of_bonding": 3, "is_polar": false, "nearest_neighbours_Å": {"Ni–Ni": 2.42, "Ce–Ni": 2.8}, "neighbours": {"Ce": "18 Ni (6 at 2.80 and 12 at 3.13 Å) and 2 Ce at 3.95 Å", "Ni1": "9 Ni (6 at 2.42 and 3 at 2.80 Å) and 3 Ce at 2.80 Å", "Ni2": "8 Ni at 2.42 Å and 4 Ce at 3.13 Å [icosahedron]"}, "lowest_mixture_of_other_formulas": [{"formula": "Ce5Ni19", "space_group": "R-3m", "share_of_atoms": 0.596, "formation_energy_eV_per_atom": -0.317, "structure_is_by_analogy": true}, {"formula": "Ce2Ni17", "space_group": "P6_3/mmc", "share_of_atoms": 0.404, "formation_energy_eV_per_atom": -0.163, "structure_is_by_analogy": true}], "energy_above_that_mixture_meV_per_atom": -45}, "measured": ["Measured at an unlisted temperature: a = 4.879 Å and c = 3.994 Å (Wu Li Hsueh Pao 33, 770, 1984; COD 1524202). The relaxed volume is 2.5% smaller.", "The measured enthalpy of formation is −0.291 eV per atom, by direct synthesis calorimetry, taken here to be of the form with space group P6/mmm (Guo and Kleppa, Journal of Alloys and Compounds, 1998).", "Measurements find no magnetic order (quoted by Hen et al., arXiv:1407.6825, 2014).", "A measured enthalpy of formation is usually for about 298 K, and from the elements in their standard states. It includes zero-point motion and the heat that the compound and its elements take up from 0 K, which a calculated formation energy leaves out.", "Measured: Sommerfeld coefficient 6.67 mJ/(K²·mol of atoms) (calorimetry).", "Measured: Sommerfeld coefficient 6.67 mJ/(K²·mol of atoms) (low-temperature value).", "Measured: band gap 0 eV (a metal, no gap).", "Measured: density 8.75 g/cm³ (CaCu5 type, X-ray density from lattice constants).", "Measured: formation enthalpy -168.6 kJ/mol (powder, high-temperature direct synthesis calorimetry).", "Measured: volume 13.62 Å³/atom (diffraction).", "Measured: volume 13.72 Å³/atom (diffraction)."], "structure": {"cell": {"a": 4.846, "c": 3.949}, "sites": [["Ce", "1a", 0, 0, 0], ["Ni", "2c", "1/3", "2/3", 0], ["Ni", "3g", 0.5, 0, 0.5]], "relaxed_in": "r²SCAN", "before_relaxation": {"source": "a measured one from the Crystallography Open Database", "space_group": "P6/mmm", "cell": {"a": 4.879, "c": 3.994}, "sites": [["Ce", "1a", 0, 0, 0], ["Ni", "2c", "1/3", "2/3", 0], ["Ni", "3g", 0.5, 0, 0.5]]}}, "notes_on_the_results": {"notes": ["Learned potentials relaxed some other structures of this formula and put them higher, and DFT didn't calculate them. The nearest is in space group F-43m, and is estimated to lie about 105 meV per atom higher.", "The relaxed crystal is itself among the listed phases, one from the Materials Project, and the Materials Project or the COD lists a sample in its space group.", "DFT often gives a metal weak moments that the real one lacks, so this one's may not be real."]}, "run_times": {"relaxation_and_ground_state": ["r²SCAN single point, 18 runs: from 11 s (6 atoms, 640 k-points, light settings) to 2.7 min (12 atoms, 320 k-points, spin-polarised, light settings) on 4 vCPUs (AMD EPYC), summing to 21 min.", "r²SCAN single point (12 atoms, 320 k-points, spin-polarised, light settings): 89 s on 16 vCPUs (AMD EPYC).", "r²SCAN relaxation (6 atoms, 640 k-points, spin-polarised, 4 steps): 31 s on 16 vCPUs (AMD EPYC).", "r²SCAN single point with band energies (6 atoms, 1,300 k-points, bands at 234 k-points, spin-polarised): 25 s on 16 vCPUs (AMD EPYC).", "Together these used 2.1 vCPU-hours."]}}